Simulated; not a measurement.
{"material": "amorphous ZrSiO₄", "defect": "C in place of O", "method": "These results are calculated by density functional theory, in the hybrid HSE06 unless a key names another functional. The film is modelled by 6 periodic cells, with no surface, which were chosen from 8 for a low energy, a wide gap and few dangling bonds. First the learned potential PET-MAD-S 1.6 quenched them from the melt at about 70 K/ps, with springs to keep hot anions from pairing. r²SCAN then aged each by keeping whichever of over 100 local disturbances lowered it, and r²SCAN+rVV10 relaxed it to zero stress. Plain r²SCAN then relaxed its atoms once more. Each site is a random O atom of a cell. The film only relaxes about the defect, and isn't melted or annealed with it, so an impurity that was there during growth may be bonded otherwise. Our plane-wave PAW DFT code relaxed each charge at fixed volume and spin, first in r²SCAN (500 eV) from distorted starts and from the neighbouring charges' structures, and then in HSE06 (450 eV) from the best of those, at Γ. Spin–orbit coupling and zero-point motion are left out. Charged cells have Kumagai and Oba's correction, and vertical levels that of Gake et al., both in our own code, with the film's dielectric constants from perturbation theory in r²SCAN, at Γ in one to three of its cells.", "known_error": "In our tests, mostly on vacancies, H and main-group guests in oxides and nitrides, a site's thermodynamic level in HSE06 moved by 0.05 eV in VASP at the same structures (root mean square), by 0.2 in a cell four times as large, and by 0.2 with 60% more starts, which moved a mean of six sites by 0.1. Most hardly moved, and a few by 1 eV or more. Those starts moved HSE06's vertical levels by 0.4 eV, and formation energies in both HSE06 and r²SCAN by 0.2, apart from two sites in Si₃N₄. Where we compared them, HSE06's gaps of such cells lay from about 1.5 eV under measured ones (SiO₂ and AlN) to about 1 over (Nb₂O₅), so whether a level near an edge is in a real film's gap isn't settled.", "check_against_measurements": "In HSE06, eleven vertical levels in amorphous oxides were 0.9 eV from measured absorption, photoemission and detrapping energies (root mean square), which misses our bar of 0.6, though an absorption also has the attraction that these leave out. The error in a change was 1.2 eV, against 2.1 for predicting none. HSE06's thermodynamic levels in two silicate glasses failed against redox potentials in melts: under 80% of pairs were in order, and changes were worse than predicting none. A melt compensates each charge and these cells don't, and the errors follow the defect's charge, by about 1 eV for each unit.", "definitions": "A level is the Fermi level at which two relaxed charges are equal in energy, whatever barrier lies between them. A vertical level keeps the atoms of its first charge, and has no attraction between electron and hole. Each method's edges are its own highest filled and lowest empty levels of the same cell with nothing added. They can be tail states, and they and the film's own traps can lie on the miscoordinated atoms that a fast quench leaves. U is the level at which a charge gains an electron less that at which it loses one. It is given only at sites where every carrier is on or beside the defect, so its mean needn't be the difference of the mean levels. A carrier counts as spread if under about half of it lies in a sphere of 15 atoms' volume. So small a cell can't hold a shallow, hydrogen-like state. A state with no unpaired electron is spin-restricted. Each method has its own state of each charge, which is the lowest that it found, except that one with a spread carrier has to be 0.7 eV lower to count, and one with a carrier trapped elsewhere 0.5 eV. Charges that weren't tried can be lower, as the film itself can trap further carriers. A bond is any contact within 0.45 Å of the covalent radii's sum that no third atom bridges at over 80°. Formation energies have the Fermi level at the method's own valence edge, and exchange atoms with graphite and O₂ molecules. They leave out what the glass itself gained, where undoing the defect shows a gain. An atom's spin or share is that in its Voronoi cell.", "charges_tried": ["+2", "+1", "0", "−1", "−2"], "site": "2 of 6", "place_angstrom": [2.5, 5.04, 3.43], "bonds_of_the_O_that_was_there_in_r2scan": "Si at 1.63, Zr at 2.19, Zr at 2.19 Å", "the_host_cells_atoms_by_number_of_bonds_in_r2scan": {"O": {"2": 32, "3": 39, "4": 1}, "Si": {"4": 18}, "Zr": {"5": 3, "6": 7, "7": 8}}, "structure_before_relaxing_made_from_the_r2scan_host": {"lattice_angstrom": [[11.028, 0.114, 0.381], [0.112, 11.26, 0.017], [0.367, 0.01, 11.612]], "positions_angstrom": {"O1": [5.9, 6.84, 2.68], "O2": [11.51, 11.15, 10.94], "O3": [-0.08, 6.08, 7.48], "O4": [7.45, 10.49, 5.19], "O5": [1.99, 9.55, 8.91], "O6": [4.42, 2.88, 4.65], "O7": [8.17, 1.47, 6.29], "O8": [6.18, 8.03, 11.2], "O9": [11.1, 9.07, 1.96], "O10": [3.85, 5.33, 5.72], "O11": [1.14, 10.84, 6.61], "O12": [5.14, 4.31, 2.47], "O13": [6.89, -0.25, 10.3], "O14": [5.23, 5.64, 10.82], "O15": [6.33, 10.91, 7.71], "O16": [4.76, 4.67, 8.41], "O17": [9.39, 10.22, 3.48], "O18": [1.28, 6.15, 5.4], "O19": [2.7, 10.31, 11.41], "O20": [9.18, 3.65, 7.45], "O21": [5.06, 1.32, 9.52], "O22": [7.92, 8.37, 1.56], "O23": [4.96, 10.0, 1.11], "O24": [2.21, 4.19, 0.99], "O25": [0.69, 2.37, -0.25], "O26": [0.73, 9.95, 4.07], "O27": [0.64, 6.53, 1.48], "O28": [8.57, 1.56, 2.5], "O29": [10.12, 5.06, 4.32], "O30": [0.73, 7.97, 10.87], "O31": [3.21, 3.15, 10.12], "O32": [4.71, 0.4, 5.49], "O33": [3.58, 7.67, 10.35], "O34": [8.69, 6.06, 6.06], "O35": [5.48, 9.4, 3.85], "O36": [2.67, 9.38, 2.21], "O37": [9.8, 10.63, 6.08], "O38": [6.49, 1.42, 3.72], "O39": [2.38, 7.22, 7.5], "O40": [5.49, 8.11, 7.44], "O41": [6.31, 1.74, 0.93], "O42": [1.35, 2.84, 3.07], "O43": [0.28, 8.41, 6.22], "O44": [6.96, 8.01, 5.37], "O45": [8.93, 7.3, 3.62], "O46": [3.3, 7.43, 4.28], "O47": [8.22, 8.9, 7.86], "O48": [6.65, 3.68, 10.05], "O49": [3.56, 2.24, 7.54], "O50": [9.72, -0.35, 8.96], "O51": [9.34, 9.4, 11.16], "O52": [7.37, 5.11, 3.98], "O53": [0.77, 3.35, 5.64], "O54": [2.47, 0.75, 9.19], "O55": [6.58, 3.38, 6.86], "O56": [9.16, 0.73, 11.39], "O57": [6.99, 6.0, 8.78], "O58": [2.14, 1.23, 4.93], "O59": [10.07, 3.92, 1.77], "O60": [9.07, 3.21, 11.47], "O61": [11.26, 11.65, 2.22], "O62": [9.76, 5.94, 11.79], "O63": [7.19, 10.71, 2.08], "O64": [4.05, 1.13, 2.92], "O65": [3.71, 9.79, 6.68], "O66": [3.67, 7.16, 1.07], "O67": [7.88, 1.68, 8.68], "O68": [7.44, 4.88, 1.45], "O69": [4.62, 10.0, 9.46], "O70": [3.1, 1.89, 0.81], "O71": [10.48, 1.61, 4.68], "Si72": [2.78, 5.98, 4.74], "Si73": [9.98, 10.76, 10.54], "Si74": [8.7, 5.94, 4.43], "Si75": [4.84, 7.13, 11.24], "Si76": [7.92, 2.66, 7.37], "Si77": [7.03, 1.06, 2.18], "Si78": [4.93, 1.39, 4.27], "Si79": [2.52, 2.94, 11.58], "Si80": [6.42, 5.31, 2.64], "Si81": [0.9, 2.18, 4.51], "Si82": [8.86, 4.54, 0.78], "Si83": [5.93, 5.01, 9.49], "Si84": [1.97, 10.68, 10.0], "Si85": [0.98, 7.07, 6.77], "Si86": [5.77, 11.04, 9.24], "Si87": [3.6, 1.94, 9.15], "Si88": [0.27, 9.91, 5.64], "Si89": [10.96, 10.26, 3.03], "Zr90": [4.66, 3.81, 6.65], "Zr91": [7.49, 2.06, 10.69], "Zr92": [2.79, 0.36, 6.58], "Zr93": [4.33, 8.17, 2.81], "Zr94": [1.81, 8.16, 0.52], "Zr95": [3.41, 11.06, 1.43], "Zr96": [10.44, 4.83, 6.52], "Zr97": [10.13, 1.74, 1.04], "Zr98": [8.72, 0.71, 4.54], "Zr99": [6.85, 9.54, 0.31], "Zr100": [3.47, 3.27, 2.59], "Zr101": [7.64, 8.94, 3.62], "Zr102": [0.59, 4.82, 2.38], "Zr103": [3.64, 8.48, 8.39], "Zr104": [9.83, 7.77, 0.8], "Zr105": [5.68, 9.64, 5.95], "Zr106": [8.45, 10.87, 7.6], "Zr107": [7.38, 7.28, 7.28], "C108": [2.5, 5.04, 3.43]}}, "gap_in_hse06_ev": 5.5, "gap_in_r2scan_ev": 4.24, "levels": [{"charges": "+2/+1", "above_valence_edge_in_hse06_ev": 3.54, "below_conduction_edge_in_hse06_ev": 1.95, "above_valence_edge_in_r2scan_ev": 2.51}, {"charges": "+1/0", "above_valence_edge_in_hse06_ev": 2.36, "below_conduction_edge_in_hse06_ev": 3.14, "above_valence_edge_in_r2scan_ev": 1.64}, {"charges": "0/−1", "above_valence_edge_in_hse06_ev": 3.71, "below_conduction_edge_in_hse06_ev": 1.79, "above_valence_edge_in_r2scan_ev": 2.66}, {"charges": "−1/−2", "above_valence_edge_in_hse06_ev": 3.19, "below_conduction_edge_in_hse06_ev": 2.3, "above_valence_edge_in_r2scan_ev": 2.44}, {"charges": "+2/0", "above_valence_edge_in_hse06_ev": 2.95, "below_conduction_edge_in_hse06_ev": 2.54, "above_valence_edge_in_r2scan_ev": 2.07}, {"charges": "0/−2", "above_valence_edge_in_hse06_ev": 3.45, "below_conduction_edge_in_hse06_ev": 2.05, "above_valence_edge_in_r2scan_ev": 2.55}], "vertical_levels": [{"from_charge": "+1", "to_charge": "+2", "above_valence_edge_in_hse06_ev": 0.3, "below_conduction_edge_in_hse06_ev": 5.2}, {"from_charge": "+1", "to_charge": "0", "above_valence_edge_in_hse06_ev": 3.99, "below_conduction_edge_in_hse06_ev": 1.5}, {"from_charge": "0", "to_charge": "+1", "above_valence_edge_in_hse06_ev": 0.64, "below_conduction_edge_in_hse06_ev": 4.86}, {"from_charge": "−1", "to_charge": "0", "above_valence_edge_in_hse06_ev": 1.3, "below_conduction_edge_in_hse06_ev": 4.2}, {"from_charge": "−1", "to_charge": "−2", "above_valence_edge_in_hse06_ev": 4.96, "below_conduction_edge_in_hse06_ev": 0.53}, {"from_charge": "−2", "to_charge": "−1", "above_valence_edge_in_hse06_ev": 1.56, "below_conduction_edge_in_hse06_ev": 3.94}], "u_by_charge_in_hse06_ev": {"+1": -1.18, "0": 1.35, "−1": -0.51}, "states_in_hse06": [{"charge": "+2", "unpaired_electrons": 0, "carriers": "on or beside the defect", "lowest_of_the_charges_tried_at_fermi_levels": "below 2.95 eV", "formation_energy_in_r2scan_ev": 3.64, "correction_included_in_hse06_ev": 0.52, "bonds_of_the_added_C": "O at 1.41, O at 1.47, Si at 1.90, Zr at 2.17 Å", "new_bonds_between_anions": ["O24–C108 at 1.41 Å", "O42–C108 at 1.47 Å"], "unpaired_electrons_tried_in_either_method": [0, 2], "starts": {"HSE06": 1, "r²SCAN": 19}, "largest_force_ev_per_angstrom": 0.018, "relaxed_positions_of_atoms_that_moved_over_0.15_angstrom": {"O1": [6.04, 7.06, 2.74], "O2": [11.46, 10.51, 10.36], "O3": [-0.15, 6.22, 7.57], "O5": [2.54, 11.54, 8.83], "O6": [4.63, 2.71, 4.56], "O8": [6.2, 7.89, 11.14], "O9": [11.03, 9.16, 1.77], "O10": [3.92, 5.22, 5.83], "O11": [1.25, 10.58, 6.49], "O12": [5.29, 4.5, 2.6], "O13": [6.84, -0.14, 10.46], "O14": [4.92, 5.66, 10.57], "O16": [4.91, 3.92, 8.64], "O18": [1.43, 6.05, 5.7], "O23": [4.94, 9.82, 1.11], "O24": [2.51, 4.63, 2.17], "O25": [0.76, 3.34, 0.6], "O26": [0.71, 9.95, 3.89], "O29": [10.28, 5.22, 4.38], "O31": [2.97, 3.04, 10.1], "O33": [3.53, 7.81, 10.39], "O38": [6.58, 1.2, 3.77], "O39": [2.18, 7.65, 7.74], "O40": [5.45, 7.97, 7.49], "O42": [1.37, 3.31, 3.53], "O43": [0.22, 8.29, 5.96], "O45": [8.98, 7.45, 3.75], "O46": [3.24, 7.01, 4.03], "O47": [8.25, 8.69, 7.82], "O48": [6.62, 3.76, 10.58], "O50": [9.31, -0.12, 8.94], "O51": [9.2, 9.38, 11.0], "O52": [7.57, 5.2, 3.84], "O53": [0.75, 3.34, 6.04], "O54": [1.21, 1.33, 10.93], "O55": [6.7, 3.47, 6.59], "O56": [9.41, 0.76, 11.4], "O57": [6.81, 5.72, 8.64], "O58": [2.14, 1.35, 5.1], "O59": [9.66, 4.04, 1.97], "O64": [4.14, 0.94, 2.89], "O65": [3.79, 9.78, 6.84], "O67": [7.61, 2.08, 8.76], "O68": [7.31, 5.16, 1.24], "O71": [10.52, 1.79, 4.7], "Si72": [2.75, 5.71, 4.82], "Si73": [9.88, 10.74, 10.42], "Si74": [8.83, 6.02, 4.45], "Si78": [5.01, 1.14, 4.25], "Si79": [2.26, 2.5, 11.44], "Si80": [6.54, 5.52, 2.61], "Si81": [0.9, 2.31, 4.83], "Si82": [8.74, 4.64, 0.73], "Si83": [5.94, 4.83, 9.63], "Si84": [1.79, 11.17, 10.19], "Si87": [4.06, 2.55, 9.03], "Si88": [0.32, 9.82, 5.46], "Si89": [10.87, 10.3, 2.9], "Zr90": [4.79, 3.6, 6.39], "Zr92": [2.76, 0.32, 6.75], "Zr96": [10.46, 4.92, 6.64], "Zr97": [10.11, 1.96, 1.14], "Zr100": [3.93, 3.16, 2.52], "Zr102": [0.39, 4.84, 2.17], "Zr103": [3.83, 8.52, 8.44], "Zr104": [9.83, 7.8, 0.59], "Zr106": [8.42, 10.61, 7.4], "Zr107": [7.34, 7.12, 7.24], "C108": [2.42, 4.33, 3.55]}}, {"charge": "+1", "unpaired_electrons": 1, "carriers": "on or beside the defect", "formation_energy_in_r2scan_ev": 6.15, "correction_included_in_hse06_ev": 0.12, "bonds_of_the_added_C": "O at 1.41, Si at 1.86, Zr at 2.19 Å", "new_bonds_between_anions": ["O42–C108 at 1.41 Å"], "atoms_with_most_spin": [{"atom": "C108", "spin": 0.67}, {"atom": "O42", "spin": 0.11, "from_the_added_atom_angstrom": 1.4, "bonds": "C at 1.41, Si at 1.75, Zr at 2.31 Å"}], "unpaired_electrons_tried_in_either_method": [1, 3], "starts": {"HSE06": 1, "r²SCAN": 22}, "largest_force_ev_per_angstrom": 0.041, "relaxed_positions_of_atoms_that_moved_over_0.15_angstrom": {"O1": [6.07, 7.02, 2.8], "O2": [11.54, 10.41, 10.62], "O3": [-0.22, 6.23, 7.66], "O5": [2.47, 11.46, 8.86], "O6": [4.62, 2.85, 4.62], "O7": [8.32, 1.54, 6.27], "O8": [6.25, 8.0, 11.02], "O9": [10.96, 8.86, 1.79], "O10": [3.86, 5.25, 6.1], "O11": [1.26, 10.58, 6.42], "O12": [5.24, 4.5, 2.5], "O13": [6.9, -0.09, 10.38], "O16": [4.82, 3.98, 8.75], "O18": [1.36, 6.1, 5.82], "O20": [9.13, 3.79, 7.56], "O21": [5.03, 1.46, 9.62], "O24": [2.46, 4.08, 1.02], "O25": [0.37, 3.09, 0.86], "O26": [0.63, 9.73, 3.91], "O27": [1.37, 6.54, 1.78], "O29": [10.3, 5.15, 4.31], "O30": [0.79, 7.47, 10.89], "O31": [2.89, 3.05, 10.23], "O35": [5.32, 9.38, 3.91], "O39": [2.12, 7.75, 7.83], "O42": [1.51, 3.35, 3.58], "O43": [0.08, 8.31, 6.12], "O46": [3.31, 7.0, 4.25], "O48": [6.95, 3.8, 10.24], "O50": [9.67, -0.32, 8.79], "O51": [9.2, 9.33, 10.91], "O52": [7.59, 5.11, 3.77], "O53": [0.59, 3.34, 6.02], "O54": [1.25, 1.36, 11.0], "O56": [9.41, 0.71, 11.2], "O57": [6.69, 5.83, 8.46], "O58": [2.12, 1.42, 5.17], "O59": [9.9, 5.47, 1.49], "O60": [9.23, 3.3, 11.71], "O61": [11.17, 11.43, 2.15], "O62": [9.22, 6.1, 10.98], "O65": [3.79, 9.85, 6.83], "O66": [3.86, 7.2, 1.04], "O68": [7.3, 5.15, 1.19], "O70": [2.89, 1.71, 0.93], "O71": [10.58, 1.76, 4.56], "Si72": [2.73, 5.72, 5.03], "Si73": [9.99, 10.63, 10.33], "Si74": [8.86, 5.96, 4.35], "Si79": [2.25, 2.71, 11.72], "Si80": [6.53, 5.47, 2.57], "Si81": [0.86, 2.32, 4.83], "Si82": [8.71, 4.91, 0.46], "Si84": [1.84, 11.2, 10.31], "Si85": [0.88, 7.21, 6.99], "Si86": [5.77, 11.21, 9.3], "Si87": [3.98, 2.61, 9.16], "Si88": [0.24, 9.78, 5.5], "Si89": [10.82, 10.01, 2.9], "Zr90": [4.73, 3.57, 6.5], "Zr91": [7.71, 2.09, 10.72], "Zr92": [2.73, 0.35, 6.79], "Zr93": [4.23, 8.03, 2.9], "Zr96": [10.39, 4.98, 6.66], "Zr100": [3.74, 3.27, 2.38], "Zr101": [7.56, 8.85, 3.52], "Zr102": [0.59, 4.87, 2.1], "Zr103": [3.84, 8.59, 8.45], "Zr104": [9.64, 7.64, 0.36], "Zr106": [8.38, 10.86, 7.46], "C108": [2.46, 4.38, 3.77]}}, {"charge": "0", "unpaired_electrons": 0, "carriers": "on or beside the defect", "lowest_of_the_charges_tried_at_fermi_levels": "above 2.95 eV and below 3.45 eV", "formation_energy_in_r2scan_ev": 7.79, "bonds_of_the_added_C": "O at 1.50, Si at 1.81, Zr at 2.14, Zr at 2.16 Å", "new_bonds_between_anions": ["O42–C108 at 1.49 Å"], "other_minima": [{"uncorrected_energy_over_this_in_hse06_ev": 1.17, "unpaired_electrons": 2}], "unpaired_electrons_tried_in_either_method": [0, 2], "starts": {"HSE06": 2, "r²SCAN": 27}, "largest_force_ev_per_angstrom": 0.036, "relaxed_positions_of_atoms_that_moved_over_0.15_angstrom": {"O3": [-0.27, 6.22, 7.63], "O5": [2.13, 9.93, 8.72], "O10": [3.78, 5.21, 6.04], "O14": [5.05, 5.64, 10.62], "O16": [4.79, 3.83, 8.65], "O18": [1.25, 6.05, 5.74], "O21": [5.19, 1.43, 9.59], "O23": [5.03, 10.2, 0.81], "O24": [2.09, 4.11, 1.06], "O27": [0.71, 6.65, 1.42], "O31": [3.13, 3.26, 10.22], "O35": [5.31, 9.31, 3.85], "O36": [2.8, 9.3, 2.14], "O39": [2.25, 7.3, 7.79], "O42": [1.47, 3.17, 3.54], "O46": [3.18, 6.93, 4.18], "O48": [6.82, 3.8, 10.26], "O53": [0.61, 3.33, 5.99], "O54": [2.65, 0.99, 9.25], "O55": [6.65, 3.32, 6.73], "O57": [6.56, 5.79, 8.43], "O58": [2.17, 1.35, 5.23], "Si72": [2.63, 5.62, 4.97], "Si81": [0.88, 2.23, 4.87], "Si83": [5.85, 4.81, 9.48], "Si84": [2.08, 10.92, 9.97], "Si85": [0.91, 7.11, 6.99], "Si87": [3.85, 2.31, 9.11], "Zr90": [4.74, 3.6, 6.53], "Zr92": [2.71, 0.26, 6.85], "Zr93": [4.2, 7.95, 2.91], "Zr96": [10.36, 4.94, 6.65], "Zr102": [0.56, 4.95, 2.31], "C108": [2.18, 4.48, 3.65]}}, {"charge": "−1", "unpaired_electrons": 1, "carriers": "on or beside the defect", "formation_energy_in_r2scan_ev": 10.44, "correction_included_in_hse06_ev": 0.13, "bonds_of_the_added_C": "Si at 1.77, Zr at 2.17, Zr at 2.17 Å", "atoms_with_most_spin": [{"atom": "C108", "spin": 0.74}], "unpaired_electrons_tried_in_either_method": [1], "starts": {"HSE06": 1, "r²SCAN": 18}, "largest_force_ev_per_angstrom": 0.024, "relaxed_positions_of_atoms_that_moved_over_0.15_angstrom": {"O10": [3.83, 5.32, 5.97], "O13": [6.99, -0.27, 10.18], "O16": [4.8, 4.52, 8.48], "O18": [1.28, 6.12, 5.62], "O23": [5.05, 10.43, 0.76], "O36": [2.86, 9.3, 2.17], "O39": [2.31, 7.22, 7.7], "O46": [3.32, 7.45, 4.58], "Si72": [2.78, 5.96, 4.93], "Si85": [0.93, 7.08, 6.93], "Zr93": [4.25, 7.95, 2.96]}}, {"charge": "−2", "unpaired_electrons": 0, "lowest_of_the_charges_tried_at_fermi_levels": "above 3.45 eV", "formation_energy_in_r2scan_ev": 12.88, "correction_included_in_hse06_ev": 0.47, "bonds_of_the_added_C": "Si at 1.77, Zr at 2.05, Zr at 2.22, Zr at 2.55 Å", "unpaired_electrons_tried_in_either_method": [0], "starts": {"HSE06": 1, "r²SCAN": 9}, "largest_force_ev_per_angstrom": 0.02, "relaxed_positions_of_atoms_that_moved_over_0.15_angstrom": {"O1": [6.01, 6.88, 2.81], "O3": [-0.17, 6.11, 7.64], "O4": [7.31, 10.48, 5.02], "O10": [3.74, 5.21, 5.93], "O12": [5.37, 4.32, 2.59], "O13": [7.0, -0.25, 10.16], "O16": [4.81, 4.51, 8.47], "O18": [1.27, 6.14, 5.65], "O19": [2.66, 10.1, 11.45], "O23": [5.04, 10.3, 0.72], "O24": [2.33, 3.95, 1.09], "O27": [0.57, 6.52, 1.29], "O29": [10.26, 5.21, 4.39], "O35": [5.32, 9.23, 3.75], "O36": [2.81, 9.13, 2.19], "O38": [6.34, 1.42, 3.66], "O39": [2.31, 7.22, 7.72], "O42": [1.35, 3.06, 3.28], "O46": [3.46, 7.59, 4.92], "O52": [7.54, 5.12, 4.02], "O53": [0.65, 3.31, 5.81], "O64": [3.92, 1.05, 2.87], "O68": [7.55, 5.03, 1.46], "O70": [2.91, 1.42, 0.45], "Si72": [2.79, 6.11, 4.98], "Si74": [8.81, 6.03, 4.47], "Si78": [4.78, 1.36, 4.18], "Si79": [2.52, 2.76, 11.62], "Si80": [6.58, 5.36, 2.71], "Si85": [0.93, 7.09, 6.97], "Zr93": [4.1, 7.72, 3.02], "Zr100": [3.5, 3.78, 2.86], "Zr101": [7.51, 8.89, 3.5], "Zr102": [0.72, 4.97, 2.46], "Zr105": [5.55, 9.59, 5.8], "C108": [2.68, 5.62, 3.28]}}]}